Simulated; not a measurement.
{"material": "amorphous SiO₂/largely crystalline HfO₂ with an oxide layer of 50% Ce and 50% Ti", "family": "dipole layers between amorphous silica and largely crystalline hafnia", "design": {"dopant": "Ti", "codopant": "Ce", "share": 50}, "added_cations_1e14_per_cm2": {"Ce": 3.63, "Ti": 3.63}, "method": "Learned potentials made this structure. NEP89 quenched the two films, and PET-MAD relaxed them, and then, with every mass set to 25 u, melted the middle of the stack at 5000 K, held it at 3200 K for 4.5 ps, cooled it to 1400 K in 9 ps and then to 100 K, and relaxed it. r²SCAN at 500 eV (PAW, Γ point, dipole correction) then relaxed it for up to 12 steps, towards 0.12 eV/Å. Atoms tagged 0 stayed where the potentials put them, and those tagged 2 moved as one body. The undoped stacks' and crystalline oxides' values were calculated beforehand in the DFT code, with the same PAW files. A threshold shift is the vacuum step of a blank, which is the same stack with a layer of HfO₂, less this stack's.", "check_against_measurements": "This method missed its check: for six elements, differences between mean shifts were 0.32 V off, where 0.25 was allowed and predicting no change gives 0.44. That supports a large change's direction, and not its size. The other quantities are unchecked. No measured shift was compared for Ce. Measured with Ti alone, in other stacks: about +0.25 V for 1 nm of its oxide (Maeng et al., Applied Physics Letters 96, 082905, 2010).", "limits": "There is no silicon channel, gate metal or fixed charge, and the layer was put at the interface by hand. The potentials have no explicit long-range electrostatics. PET-MAD's energies favour large dipoles more than r²SCAN's do, so it probably exaggerates differences between layers. The slab's free faces can set its gap. The melt's height is fixed by an assumed volume for each oxide, which the added thickness mostly repeats.", "note": "This is one small glass. Its step scatters from glass to glass by 0.6 to 1.2 V, depending on the layer, so only the mean of many is a prediction. A state's shares are as the DFT code divides it among the atoms, and another division would give other shares.", "zero_of_the_shifts": "The blank only adds HfO₂ to HfO₂, which should shift nothing, yet its vacuum step lies 0.26 ± 0.05 V from that of the stack with no layer, for an unknown cause. So the zero of these shifts is unsure by about that much, and those from the blank were mostly more negative than the measured ones.", "threshold_shift_of_all_cells_V": {"mean": -0.348, "standard_error": 0.055, "cells": 124, "mean_from_the_stack_with_no_layer": -0.085}, "r2SCAN": {"vacuum_step_hafnia_less_silica_eV": -1.298, "slab_gap_eV": 1.61, "highest_filled_state_shares": {"O": 0.92, "Si": 0.0, "Hf": 0.04, "Ti": 0.01, "Ce": 0.03}, "lowest_empty_state_shares": {"O": 0.05, "Si": 0.0, "Hf": 0.0, "Ti": 0.0, "Ce": 0.94}, "threshold_shift_V": 0.322, "largest_force_left_eV_per_angstrom": 0.074, "dopants": {"Ce": {"effective_coordination_number": 5.14, "oxygen_bond_angstrom": 2.227, "share_of_its_oxygens_on_Si": 0.25, "share_of_its_oxygens_on_Hf": 0.7}, "Ti": {"effective_coordination_number": 4.35, "oxygen_bond_angstrom": 1.867, "share_of_its_oxygens_on_Si": 0.29, "share_of_its_oxygens_on_Hf": 0.59}}, "Si_O_Si_bridges": 43, "oxygens_on_one_Si": 10, "O_O_bonds": 0}, "structure_from_the_learned_potentials": {"cell_angstrom": [10.5, 10.5, 29.0], "elements": "O O O O O O Si O Si Si Si O O O O O Si Si Si O O O O O O Si Si Si O O O Si O O O O Si O O O O Si O O O O Si Si O O Si Si O O Si O O O O O Si Si Si Si O O O Si O O O Si O O Hf O O Hf O Hf O O O Hf O Hf O O O O Hf O Hf Hf Hf Hf O O O O O O Hf O O O Hf O Hf O O O O Hf O O Hf Hf O O O Hf O O Hf O Hf O O O Hf Hf O O O Hf Hf O O O O Hf O O O O O Ti O Ti O O O O Ce O O Ce Ce Ce O O O O O Ti O Ti", "tags": "101110011011010001010010011000100001011110010000100011110011111001010101211122122221221112212111211211222111121122221212211221122111221221112221111111111111111111111111", "positions_angstrom": [[7.617, 2.535, 9.707], [5.072, 6.774, 6.338], [5.161, 6.992, 9.89], [7.424, 4.302, 11.42], [8.302, 5.408, 16.784], [7.881, 7.636, 6.001], [1.552, 8.604, 6.343], [7.212, 8.441, 10.858], [4.561, 5.543, 9.502], [4.148, 9.952, 6.176], [7.59, 10.005, 11.13], [3.665, 5.389, 10.829], [2.979, 3.093, 6.245], [3.685, 0.868, 10.233], [3.766, 5.393, 8.068], [9.77, 1.144, 8.432], [4.413, 2.364, 6.476], [7.956, 3.853, 16.95], [8.202, 1.289, 8.836], [5.716, 4.408, 9.368], [1.189, 4.68, 7.827], [5.832, 3.13, 6.168], [9.148, 10.322, 11.535], [2.469, 7.542, 7.208], [9.342, 5.638, 5.28], [9.575, 7.326, 12.902], [2.205, 0.621, 13.187], [9.357, 4.074, 5.726], [6.7, 7.83, 8.192], [0.802, 9.751, 7.207], [1.346, 5.951, 9.902], [0.252, 5.694, 8.688], [4.373, 0.968, 5.628], [9.897, 6.681, 7.687], [2.63, 5.498, 5.745], [7.692, 6.217, 9.756], [3.447, 0.871, 8.63], [8.021, 3.012, 15.592], [0.502, 9.741, 9.725], [5.215, 2.725, 11.212], [9.239, 6.106, 11.898], [7.42, 2.819, 6.448], [1.883, 1.278, 8.446], [2.509, 3.26, 10.522], [0.444, 3.66, 5.638], [4.423, 2.023, 8.065], [1.805, 4.212, 6.37], [0.62, 0.262, 8.446], [6.653, 10.485, 12.327], [3.784, 10.035, 7.768], [9.432, 7.019, 6.147], [6.34, 7.835, 6.615], [3.177, 10.04, 13.894], [9.692, 4.8, 9.631], [6.691, 7.443, 9.722], [10.363, 6.621, 14.149], [8.34, 2.939, 5.04], [7.462, 1.465, 7.382], [6.45, 6.846, 18.488], [3.143, 1.872, 12.659], [3.642, 2.23, 11.146], [8.575, 5.3, 10.701], [2.147, 4.857, 10.869], [3.541, 6.37, 6.793], [8.438, 3.956, 7.124], [7.536, 0.036, 9.583], [2.795, 9.296, 5.47], [6.451, 3.412, 10.41], [5.598, 9.187, 6.05], [0.077, 8.282, 12.04], [0.24, 7.899, 5.604], [0.136, 9.726, 11.31], [7.871, 3.14, 21.942], [6.639, 1.506, 19.701], [2.535, 6.725, 19.834], [4.548, 5.196, 16.569], [7.871, 10.142, 21.942], [4.033, 1.387, 22.439], [1.305, 10.308, 17.929], [1.367, 6.636, 23.534], [7.915, 1.389, 23.899], [10.399, 6.638, 22.14], [10.398, 3.138, 22.142], [7.704, 3.185, 19.841], [2.662, 4.886, 23.91], [1.368, 3.136, 23.534], [1.259, 8.326, 19.61], [8.554, 8.397, 20.38], [1.114, 3.155, 18.335], [7.914, 4.888, 23.897], [6.622, 3.135, 23.528], [3.696, 8.39, 20.407], [9.285, 4.887, 22.426], [2.53, 3.066, 19.813], [5.116, 5.083, 18.582], [7.89, 10.236, 19.813], [0.221, 1.386, 23.955], [4.012, 3.259, 18.4], [9.322, 10.045, 18.432], [5.475, 1.385, 23.96], [1.346, 4.914, 20.207], [3.977, 8.039, 15.983], [1.368, 10.135, 23.535], [0.221, 4.888, 23.956], [2.621, 6.64, 21.953], [3.64, 1.595, 16.307], [0.086, 4.893, 18.709], [9.12, 4.818, 20.284], [9.808, 1.876, 14.733], [10.397, 10.136, 22.143], [9.34, 7.942, 16.346], [3.865, 1.285, 20.171], [5.146, 10.136, 22.147], [6.622, 6.635, 23.528], [2.662, 1.39, 23.911], [5.474, 8.385, 23.96], [5.465, 8.363, 17.42], [9.285, 1.387, 22.427], [6.372, 9.639, 18.724], [2.62, 3.141, 21.951], [7.872, 6.64, 21.941], [7.943, 6.558, 19.801], [5.61, 10.211, 16.255], [2.662, 8.389, 23.908], [4.034, 8.386, 22.437], [6.593, 4.841, 20.022], [0.034, 8.448, 17.852], [5.475, 4.886, 23.959], [7.914, 8.388, 23.896], [1.52, 4.878, 12.346], [2.516, 10.033, 19.758], [10.491, 1.343, 18.478], [0.22, 8.385, 23.956], [5.146, 3.136, 22.147], [1.173, 1.041, 14.36], [6.622, 10.135, 23.529], [9.285, 8.386, 22.426], [6.701, 7.792, 15.849], [9.12, 1.503, 20.205], [3.918, 6.89, 18.265], [5.146, 6.635, 22.145], [4.033, 4.886, 22.438], [2.62, 10.142, 21.952], [3.866, 5.015, 20.239], [10.125, 1.544, 16.602], [1.576, 6.078, 17.933], [1.555, 8.146, 16.443], [0.962, 5.154, 14.06], [0.284, 3.738, 14.777], [2.831, 6.712, 16.549], [3.815, 9.849, 18.134], [9.001, 3.356, 18.173], [8.479, 0.271, 14.747], [2.433, 5.496, 15.139], [3.974, 3.563, 15.43], [8.693, 2.68, 13.192], [6.558, 3.537, 17.775], [2.773, 10.037, 16.016], [6.869, 9.768, 14.423], [5.103, 1.195, 18.148], [1.309, 0.116, 11.947], [5.578, 3.406, 14.197], [1.404, 1.297, 20.02], [7.81, 5.396, 14.224], [9.634, 6.75, 18.704], [7.42, 3.742, 13.832], [8.314, 8.001, 13.664], [8.227, 6.86, 15.457]]}, "structure_after_r2SCAN": {"cell_angstrom": [10.5, 10.5, 29.0], "elements": "O O O O O O Si O Si Si Si O O O O O Si Si Si O O O O O O Si Si Si O O O Si O O O O Si O O O O Si O O O O Si Si O O Si Si O O Si O O O O O Si Si Si Si O O O Si O O O Si O O Hf O O Hf O Hf O O O Hf O Hf O O O O Hf O Hf Hf Hf Hf O O O O O O Hf O O O Hf O Hf O O O O Hf O O Hf Hf O O O Hf O O Hf O Hf O O O Hf Hf O O O Hf Hf O O O O Hf O O O O O Ti O Ti O O O O Ce O O Ce Ce Ce O O O O O Ti O Ti", "tags": "101110011011010001010010011000100001011110010000100011110011111001010101211122122221221112212111211211222111121122221212211221122111221221112221111111111111111111111111", "positions_angstrom": [[7.649, 2.545, 9.706], [5.072, 6.774, 6.338], [5.147, 7.013, 9.864], [7.497, 4.316, 11.431], [8.848, 5.548, 16.753], [7.881, 7.636, 6.001], [1.552, 8.604, 6.343], [7.088, 8.507, 10.902], [4.6, 5.548, 9.476], [4.148, 9.952, 6.176], [7.66, 10.01, 11.145], [3.719, 5.359, 10.805], [2.979, 3.093, 6.245], [3.72, 0.86, 10.222], [3.766, 5.393, 8.068], [9.77, 1.144, 8.432], [4.413, 2.364, 6.476], [8.484, 4.0, 16.942], [8.202, 1.289, 8.836], [5.802, 4.46, 9.347], [1.189, 4.68, 7.827], [5.832, 3.13, 6.168], [9.242, 10.172, 11.521], [2.469, 7.542, 7.208], [9.342, 5.638, 5.28], [9.836, 7.3, 12.869], [2.398, 0.611, 13.182], [9.357, 4.074, 5.726], [6.7, 7.83, 8.192], [0.802, 9.751, 7.207], [1.359, 5.935, 9.903], [0.252, 5.694, 8.688], [4.373, 0.968, 5.628], [9.897, 6.681, 7.687], [2.63, 5.498, 5.745], [7.733, 6.318, 9.845], [3.447, 0.871, 8.63], [8.483, 3.149, 15.589], [0.614, 9.764, 9.738], [5.256, 2.762, 11.161], [9.361, 6.108, 11.896], [7.42, 2.819, 6.448], [1.883, 1.278, 8.446], [2.535, 3.248, 10.49], [0.444, 3.66, 5.638], [4.423, 2.023, 8.065], [1.805, 4.212, 6.37], [0.62, 0.262, 8.446], [6.848, 10.614, 12.377], [3.784, 10.035, 7.768], [9.432, 7.019, 6.147], [6.34, 7.835, 6.615], [3.401, 10.014, 13.804], [9.679, 4.813, 9.608], [6.672, 7.49, 9.741], [10.61, 6.605, 14.139], [8.34, 2.939, 5.04], [7.462, 1.465, 7.382], [7.013, 6.98, 18.483], [3.265, 1.884, 12.618], [3.699, 2.243, 11.1], [8.622, 5.34, 10.718], [2.198, 4.847, 10.838], [3.541, 6.37, 6.793], [8.438, 3.956, 7.124], [7.584, 0.034, 9.602], [2.795, 9.296, 5.47], [6.508, 3.452, 10.402], [5.598, 9.187, 6.05], [0.339, 8.223, 11.983], [0.24, 7.899, 5.604], [0.271, 9.7, 11.32], [8.478, 3.27, 21.903], [7.235, 1.643, 19.635], [3.12, 6.846, 19.799], [5.02, 5.34, 16.529], [8.477, 10.271, 21.904], [4.639, 1.516, 22.4], [1.838, 10.432, 17.883], [1.973, 6.765, 23.495], [8.521, 1.518, 23.86], [11.005, 6.767, 22.101], [11.004, 3.267, 22.103], [8.284, 3.325, 19.826], [3.268, 5.016, 23.871], [1.974, 3.265, 23.496], [1.844, 8.435, 19.54], [9.146, 8.52, 20.326], [1.679, 3.257, 18.294], [8.521, 5.017, 23.858], [7.228, 3.264, 23.49], [4.281, 8.514, 20.362], [9.891, 5.016, 22.388], [3.109, 3.183, 19.768], [5.692, 5.216, 18.549], [8.454, 10.367, 19.792], [0.827, 1.516, 23.916], [4.55, 3.389, 18.304], [9.862, 10.173, 18.405], [6.081, 1.515, 23.921], [1.929, 5.028, 20.181], [4.51, 8.205, 15.961], [1.974, 10.264, 23.496], [0.827, 5.017, 23.917], [3.227, 6.769, 21.914], [4.141, 1.676, 16.266], [0.678, 5.003, 18.681], [9.713, 4.949, 20.255], [10.207, 2.012, 14.746], [11.004, 10.265, 22.105], [9.835, 8.093, 16.313], [4.467, 1.43, 20.115], [5.752, 10.265, 22.108], [7.228, 6.764, 23.489], [3.268, 1.519, 23.872], [6.08, 8.514, 23.921], [5.982, 8.496, 17.461], [9.891, 1.516, 22.388], [6.915, 9.769, 18.735], [3.226, 3.27, 21.913], [8.478, 6.769, 21.903], [8.537, 6.684, 19.764], [6.182, 10.376, 16.269], [3.269, 8.518, 23.87], [4.64, 8.515, 22.398], [7.172, 4.976, 19.998], [0.545, 8.581, 17.811], [6.081, 5.015, 23.921], [8.52, 8.517, 23.858], [1.651, 4.9, 12.347], [3.084, 10.142, 19.72], [11.049, 1.458, 18.447], [0.826, 8.514, 23.918], [5.752, 3.265, 22.108], [1.532, 1.084, 14.458], [7.228, 10.264, 23.49], [9.892, 8.515, 22.388], [7.191, 7.923, 15.892], [9.709, 1.632, 20.171], [4.496, 7.04, 18.23], [5.752, 6.764, 22.106], [4.639, 5.015, 22.4], [3.226, 10.272, 21.914], [4.459, 5.132, 20.189], [10.516, 1.668, 16.617], [2.212, 6.116, 17.888], [2.077, 8.234, 16.439], [1.366, 5.248, 14.105], [0.83, 3.83, 14.919], [3.386, 6.83, 16.503], [4.361, 9.985, 18.097], [9.546, 3.53, 18.146], [8.938, 0.418, 14.624], [2.915, 5.669, 15.049], [4.342, 3.675, 15.486], [9.173, 2.946, 13.193], [7.09, 3.7, 17.758], [3.248, 10.138, 15.973], [7.29, 9.867, 14.426], [5.676, 1.318, 18.11], [1.359, 0.146, 12.033], [5.967, 3.393, 14.292], [1.996, 1.416, 19.989], [8.046, 5.519, 14.267], [10.232, 6.859, 18.651], [7.785, 3.856, 13.844], [8.652, 8.074, 13.653], [8.698, 6.981, 15.47]]}, "run_times": ["melt and quench of 2 cells with the learned potential PET-MAD, 64 runs (168 atoms): 2,435 to 5,540 s each on 4 vCPUs (AMD EPYC, Intel Xeon).", "r²SCAN relaxation, 128 runs (168 atoms): 388 to 6,854 s each on 16 vCPUs (AMD EPYC, Intel Xeon).", "HSE06 single point, 3 runs (168 atoms): 588 to 840 s each on 16 vCPUs (AMD EPYC)."]}